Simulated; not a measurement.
{"series": "The hop of an interstitial Pd in crystals with a gap, at the charge +1", "what_changes": "the host", "about": "These values are gathered from the members' own records, and the series may have further members that aren't given here. A pair of members is compared in the methods that have both. The methods disagree on it if two put it in opposite orders, each by more than any stated margin, and it's otherwise too close to tell if one is within that margin. Signs are counted likewise. A percentage is null where the mean size is within the margin. Agreement between methods doesn't show that they're right.", "quantities": [{"quantity": "the migration volume, in Å³", "methods_and_checks": ["Plane-wave PAW DFT, from supercells' stresses, with each method on its own lattice. This kind missed its check against measurements. The main methods missed five measured migration volumes, all small, by 93% of their mean size on average. Only one was in a host with a gap, germanium, where r²SCAN has the right sign but over twice the size. No saddle's anisotropy was checked. A migration volume can depend on the supercell's size, mostly in oxides and Ge. In r²SCAN a larger supercell changed 13 of 77 migration volumes by over 10% and 0.5 Å³, with a median of 19% among those. Ten of them were among the 32 in oxides, and two among the five in Ge."], "members": [{"member": "3C-SiC", "r²SCAN": 0.5, "PBEsol": 0.0}, {"member": "orthorhombic Si2N2O"}, {"member": "wurtzite ZnO"}, {"member": "α-quartz"}]}]}